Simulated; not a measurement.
{"material": "ZrO2 with La on 6.25% of the cation sites and Nb on 6.25% of the cation sites, stress-free", "wanted": "its permittivity, stiffness and piezoelectric constants", "series": ["Fluorite oxides with 2 La on cation sites and 2 Nb on cation sites, in a cell of 32 formula units, stress-free: the host changes", "ZrO2 with 2 X on cation sites and 2 Nb on cation sites, in a cell of 32 formula units, stress-free: the element X changes", "ZrO2 with n La on cation sites and n Nb on cation sites, in a cell of 32 formula units, stress-free: the number n changes", "ZrO2 with 2 La on cation sites and 2 X on cation sites, in a cell of 32 formula units, stress-free: the element X changes"], "method": "Plane-wave PAW DFT in our DFT code, at 0 K, in a neutral periodic cell of 32 formula units, Zr28La2Nb2O64, with a smooth cutoff centred at 570 eV (510 in HSE06). Structures were searched with the learned potential PET-MAD, and relaxed on the forces of r²SCAN+rVV10. The cations are in one fixed quasi-random arrangement. The search for the tetragonal phase leans against forms in which Hf and Zr lose their eighth bond, so such a form can lie lower. The cell's edges are relaxed and its angles held, but for the monoclinic one. Values in r²SCAN, PBEsol, LDA and HSE06 are each relaxed again in that functional, on its own lattice. Gaps are between the last filled and the first empty level on four k-points that include Γ, after a search for lower electronic states. Optical permittivities and Born charges are by perturbation theory, on k-points that our DFT code refines. The ions' harmonic response, the stiffness and the Berry phases are by finite differences on the k-point (¼, ¼, ¼), and in HSE06 on those four points.", "definitions": "Permittivities are relative and at fixed strain, stiffnesses are at fixed field, and piezoelectric constants are the proper ones. All are those of one domain, with no part from moving walls, hopping defects or a change of phase. Axes 1, 2 and 3 are x, y and z, which lie along or near each cell's a, b and c. In the polar phase a is the long axis, and c points along the polarisation as counted from the fluorite structure. The tetragonal phase has a cell like the fluorite's, and its fourfold axis is that of its largest shift, which is usually a. d33f is along c, with the plane across it clamped. A mean is a third of the trace. The effective polar frequency is that at which one vibration with all the Born charges' strength would give the ions' part of the permittivity. The shifts are means along axis 3, for a field or a strain along it, and linearity is tested only there. Coordinations are Hoppe's effective ones.", "known_errors": ["Mean errors of r²SCAN+rVV10 against measurements at room temperature, with marks that were set beforehand: monoclinic and polar fluorites' static permittivity, 17% on 4 values (mark 25%); bulk yttria-stabilised zirconia's static permittivity, 21% on 4 values (mark 20%) and 44% on 1 change with doping, which misses; doped tetragonal and cubic films' static permittivity, 41% on 6 values (mark 25%), which misses; yttria-stabilised zirconia's optical permittivity, 9% on 1 value (mark 10%).", "For HfO2 and its alloys alone, the sizes were off by these amounts: static permittivity −31 to +145% (8 values).", "For ZrO2 and its alloys alone, the sizes were off by these amounts: static permittivity −11 to +27% (6 values); optical permittivity +9% (1 value).", "Laboratories differ by up to about half on these permittivities. Stiffnesses, piezoelectric constants, strained films and uncompensated vacancies weren't checked against measurements.", "Against denser k-meshes, in one or two doped cells, the semilocal permittivities, stiffnesses and e33 moved by 0.2% at most, and the shears' e by under 2%, but the one k-point splits tetragonal HfO2's two equal principal values by up to 6%.", "In 16 polar cells VASP, along our DFT code's patterns of shifts, differed on average by 2.9% in the ions' part of ε33, 3.7% in e33 and 0.6% in C33.", "In 3 doped hafnias, the standard deviation between two or three quasi-random arrangements was 0 to 2% in the monoclinic phase's mean static permittivity, 1 to 5% in the polar one's, 18 to 39% in the tetragonal one's and 7 to 43% in e33.", "In 5 doped zirconias, the standard deviation between two or three quasi-random arrangements was 0 to 1% in the monoclinic phase's mean static permittivity, 1 to 10% in the polar one's, 2 to 7% in the tetragonal one's and 3 to 32% in e33."], "phases": {"polar orthorhombic (Pca2₁)": {"mean_static_permittivity": {"r²SCAN+rVV10": 27.7, "r²SCAN": 28.8, "PBEsol": 29.1, "LDA": 26.9, "HSE06": 27.8}, "static_permittivity_11_22_33": {"r²SCAN+rVV10": [23.1, 29.8, 30.2], "r²SCAN": [23.5, 31.4, 31.6], "PBEsol": [24.4, 32.0, 30.9], "LDA": [22.9, 29.4, 28.6], "HSE06": [22.5, 30.3, 30.6]}, "mean_optical_permittivity": {"r²SCAN+rVV10": 5.12, "r²SCAN": 5.09, "PBEsol": 5.6, "LDA": 5.58, "HSE06": 4.72}, "e33_C_per_m2": {"r²SCAN+rVV10": -2.01, "r²SCAN": -1.82, "PBEsol": -1.83, "LDA": -2.06, "HSE06": -1.69}, "e31_C_per_m2": {"r²SCAN+rVV10": -2.14, "r²SCAN": -2.53, "PBEsol": -1.92, "LDA": -1.43, "HSE06": -2.66}, "e32_C_per_m2": {"r²SCAN+rVV10": -2.0, "r²SCAN": -2.03, "PBEsol": -1.83, "LDA": -1.7, "HSE06": -1.93}, "e15_C_per_m2": {"r²SCAN+rVV10": -0.3, "r²SCAN": -0.37, "PBEsol": -0.29, "LDA": -0.19, "HSE06": -0.4}, "e24_C_per_m2": {"r²SCAN+rVV10": 0.8, "r²SCAN": 0.8, "PBEsol": 0.85, "LDA": 0.85, "HSE06": 0.7}, "d33_pm_per_V": {"r²SCAN+rVV10": -3.7, "r²SCAN": -2.7, "PBEsol": -3.4, "LDA": -4.7, "HSE06": -2.2}, "d31_pm_per_V": {"r²SCAN+rVV10": -4.2, "r²SCAN": -6.6, "PBEsol": -3.7, "LDA": -1.3, "HSE06": -7.7}, "d32_pm_per_V": {"r²SCAN+rVV10": -2.6, "r²SCAN": -2.5, "PBEsol": -2.5, "LDA": -2.3, "HSE06": -2.0}, "d15_pm_per_V": {"r²SCAN+rVV10": -3.7, "r²SCAN": -5.0, "PBEsol": -3.8, "LDA": -2.2, "HSE06": -5.6}, "d24_pm_per_V": {"r²SCAN+rVV10": 10.0, "r²SCAN": 10.2, "PBEsol": 11.2, "LDA": 10.6, "HSE06": 8.6}, "d33f_pm_per_V": {"r²SCAN+rVV10": -5.87, "r²SCAN": -5.2, "PBEsol": -5.45, "LDA": -6.01, "HSE06": -4.61}, "C11_C22_C33_GPa": {"r²SCAN+rVV10": [333, 369, 348], "r²SCAN": [302, 366, 355], "PBEsol": [327, 360, 342], "LDA": [370, 381, 350], "HSE06": [292, 379, 372]}, "C23_C13_C12_GPa": {"r²SCAN+rVV10": [124, 100, 133], "r²SCAN": [123, 90, 118], "PBEsol": [125, 104, 134], "LDA": [134, 123, 158], "HSE06": [127, 86, 113]}, "C44_C55_C66_GPa": {"r²SCAN+rVV10": [82, 79, 114], "r²SCAN": [79, 72, 107], "PBEsol": [76, 75, 109], "LDA": [81, 84, 120], "HSE06": [82, 69, 107]}, "Hill_bulk_and_shear_moduli_GPa": {"r²SCAN+rVV10": [195, 100], "r²SCAN": [186, 96], "PBEsol": [194, 95], "LDA": [214, 101], "HSE06": [186, 97]}, "gap_eV": {"r²SCAN+rVV10": 3.54, "r²SCAN": 3.56, "PBEsol": 3.12, "LDA": 3.12, "HSE06": 4.75}, "lattice_constants_A": {"r²SCAN+rVV10": [5.293, 5.097, 5.116], "r²SCAN": [5.312, 5.108, 5.131], "PBEsol": [5.278, 5.086, 5.104], "LDA": [5.231, 5.052, 5.064], "HSE06": [5.297, 5.092, 5.117]}, "what_explains_them_in_r²SCAN+rVV10": {"volume_per_cation_site_A3": 34.51, "density_g_per_cm3": 6.078, "by_element": {"La": {"coordination": 6.8, "bond_A": 2.375, "bader_charge_e": 2.15, "mean_born_charge_e": 4.36, "shift_against_O_pm_per_MV_per_cm": 1.33, "shift_against_O_pm_per_percent_of_strain": -2.61}, "Zr": {"coordination": 6.7, "bond_A": 2.147, "bader_charge_e": 2.69, "mean_born_charge_e": 5.4, "shift_against_O_pm_per_MV_per_cm": 1.04, "shift_against_O_pm_per_percent_of_strain": -1.35}, "Nb": {"coordination": 6.3, "bond_A": 2.039, "bader_charge_e": 2.87, "mean_born_charge_e": 6.27, "shift_against_O_pm_per_MV_per_cm": 1.03, "shift_against_O_pm_per_percent_of_strain": -1.41}, "O": {"coordination": 3.3, "bond_A": 2.143, "bader_charge_e": -1.33, "mean_born_charge_e": -2.69}}, "largest_shear_stress_that_the_held_shape_leaves_GPa": 0.8, "anions'_mean_polar_shift_A": 0.28, "effective_polar_frequency_per_cm": 288, "ions'_part_of_the_permittivity_33": {"linear": 25.1, "between fields of ±1 MV/cm": 25.2}, "with_the_ions_clamped": {"e33_C_per_m2": 0.66, "C33_GPa": 415}, "ions'_part_of_e33_C_per_m2": {"linear": -2.67, "between strains of ±0.5%": -2.67}}}, "tetragonal (P4₂/nmc)": {"mean_static_permittivity": {"r²SCAN+rVV10": 44.9, "r²SCAN": 48.8, "PBEsol": 48.5, "LDA": 41.3, "HSE06": 47.4}, "static_permittivity's_principal_values": {"r²SCAN+rVV10": [21.6, 53.4, 59.9], "r²SCAN": [21.0, 60.2, 65.4], "PBEsol": [23.6, 54.3, 67.4], "LDA": [26.1, 37.4, 60.5], "HSE06": [21.3, 56.1, 64.9]}, "mean_optical_permittivity": {"r²SCAN+rVV10": 5.13, "r²SCAN": 5.09, "PBEsol": 5.61, "LDA": 5.63, "HSE06": 4.74}, "Hill_bulk_and_shear_moduli_GPa": {"r²SCAN+rVV10": [187, 59]}, "gap_eV": {"r²SCAN+rVV10": 3.72, "r²SCAN": 3.74, "PBEsol": 3.29, "LDA": 3.29, "HSE06": 4.96}, "lattice_constants_A": {"r²SCAN+rVV10": [5.225, 5.131, 5.11], "r²SCAN": [5.256, 5.139, 5.123], "PBEsol": [5.198, 5.12, 5.096], "LDA": [5.125, 5.091, 5.056], "HSE06": [5.238, 5.121, 5.106]}, "share_of_Hf_and_Zr_with_eight_bonds_of_those_that_vacancies_allow": {"r²SCAN+rVV10": 1.0, "r²SCAN": 0.96, "PBEsol": 1.0, "LDA": 1.0, "HSE06": 0.96}, "what_explains_them_in_r²SCAN+rVV10": {"volume_per_cation_site_A3": 34.25, "density_g_per_cm3": 6.123, "by_element": {"La": {"coordination": 7.9, "bond_A": 2.414, "bader_charge_e": 2.16, "mean_born_charge_e": 4.29, "shift_against_O_pm_per_MV_per_cm": 1.82}, "Zr": {"coordination": 6.6, "bond_A": 2.153, "bader_charge_e": 2.7, "mean_born_charge_e": 5.46, "shift_against_O_pm_per_MV_per_cm": 2.18}, "Nb": {"coordination": 4.3, "bond_A": 1.919, "bader_charge_e": 2.83, "mean_born_charge_e": 6.05, "shift_against_O_pm_per_MV_per_cm": 2.98}, "O": {"coordination": 3.2, "bond_A": 2.145, "bader_charge_e": -1.34, "mean_born_charge_e": -2.71}}, "anions'_mean_tetragonal_shift_along_a_b_c_A": [0.25, 0.11, 0.04], "effective_polar_frequency_per_cm": 217, "ions'_part_of_the_permittivity_33": {"linear": 54.5, "between fields of ±1 MV/cm": 54.6}}}, "monoclinic (P2₁/c)": {"mean_static_permittivity": {"r²SCAN+rVV10": 21.8, "r²SCAN": 22.4, "PBEsol": 22.7, "LDA": 21.2, "HSE06": 21.5}, "static_permittivity's_principal_values": {"r²SCAN+rVV10": [17.3, 23.3, 24.8], "r²SCAN": [17.9, 23.4, 25.8], "PBEsol": [18.1, 23.8, 26.1], "LDA": [17.0, 22.3, 24.3], "HSE06": [17.5, 22.3, 24.8]}, "mean_optical_permittivity": {"r²SCAN+rVV10": 4.98, "r²SCAN": 4.92, "PBEsol": 5.4, "LDA": 5.4, "HSE06": 4.56}, "Hill_bulk_and_shear_moduli_GPa": {"r²SCAN+rVV10": [142, 84]}, "gap_eV": {"r²SCAN+rVV10": 3.51, "r²SCAN": 3.48, "PBEsol": 3.05, "LDA": 3.09, "HSE06": 4.67}, "lattice_constants_A": {"r²SCAN+rVV10": [5.298, 5.154, 5.264], "r²SCAN": [5.369, 5.185, 5.245], "PBEsol": [5.319, 5.158, 5.238], "LDA": [5.246, 5.112, 5.213], "HSE06": [5.366, 5.18, 5.214]}, "what_explains_them_in_r²SCAN+rVV10": {"angles_deg": [90.0, 90.0, 98.7], "volume_per_cation_site_A3": 35.52, "density_g_per_cm3": 5.904, "by_element": {"La": {"coordination": 6.7, "bond_A": 2.357, "bader_charge_e": 2.14, "mean_born_charge_e": 4.36, "shift_against_O_pm_per_MV_per_cm": 0.61}, "Zr": {"coordination": 6.7, "bond_A": 2.144, "bader_charge_e": 2.68, "mean_born_charge_e": 5.34, "shift_against_O_pm_per_MV_per_cm": 0.64}, "Nb": {"coordination": 6.3, "bond_A": 2.044, "bader_charge_e": 2.87, "mean_born_charge_e": 6.32, "shift_against_O_pm_per_MV_per_cm": 0.79}, "O": {"coordination": 3.3, "bond_A": 2.143, "bader_charge_e": -1.33, "mean_born_charge_e": -2.67}}, "largest_shear_stress_that_the_held_shape_leaves_GPa": 1.0, "effective_polar_frequency_per_cm": 329, "ions'_part_of_the_permittivity_33": {"linear": 18.1, "between fields of ±1 MV/cm": 18.1}}}}, "changes": {"from": "ZrO2, stress-free", "the polar phase's mean static permittivity": {"r²SCAN+rVV10": 2.7, "r²SCAN": 3.0, "PBEsol": 2.7, "LDA": 2.4, "HSE06": 3.0, "methods_agree_on_the_sign": "yes"}, "the polar phase's e33, in C/m²": {"r²SCAN+rVV10": -0.35, "r²SCAN": -0.34, "PBEsol": -0.27, "LDA": -0.28, "HSE06": -0.28, "methods_agree_on_the_sign": "yes"}, "the polar phase's d33 with its plane clamped, in pm/V": {"r²SCAN+rVV10": -1.44, "r²SCAN": -1.3, "PBEsol": -1.16, "LDA": -1.25, "HSE06": -1.05, "methods_agree_on_the_sign": "yes"}, "the tetragonal phase's mean static permittivity": {"r²SCAN+rVV10": -3.8, "r²SCAN": -8.0, "PBEsol": -3.0, "LDA": 1.1, "HSE06": -4.9, "methods_agree_on_the_sign": "no"}, "the monoclinic phase's mean static permittivity": {"r²SCAN+rVV10": 2.0, "r²SCAN": 2.3, "PBEsol": 2.1, "LDA": 1.7, "HSE06": 2.3, "methods_agree_on_the_sign": "yes"}}, "r²SCAN+rVV10_structure_of_the_polar_phase": {"cell_A": [[10.586, 0.0, 0.0], [0.0, 10.195, 0.0], [0.0, 0.0, 10.232]], "fractional_positions": {"La": "0.9933 0.9983 0.9968; 0.4932 0.5001 0.4989", "Zr": "0.9841 0.9916 0.4994; 0.0136 0.7537 0.7465; 0.0133 0.7565 0.2507; 0.9859 0.4912 0.0000; 0.9834 0.4916 0.5007; 0.0164 0.2597 0.7450; 0.0170 0.2613 0.2545; 0.7630 0.9908 0.7507; 0.7647 0.9900 0.2512; 0.7368 0.7590 0.0036; 0.7349 0.7633 0.5035; 0.7653 0.4913 0.2471; 0.7304 0.2589 0.0015; 0.7370 0.2525 0.4968; 0.4830 0.9914 0.9997; 0.4855 0.9924 0.5036; 0.5118 0.7608 0.7525; 0.5159 0.7620 0.2473; 0.4853 0.4922 0.0005; 0.5134 0.2564 0.7510; 0.2637 0.9889 0.7496; 0.2629 0.9906 0.2489; 0.2352 0.7519 0.9968; 0.2312 0.7600 0.4981; 0.2643 0.4882 0.7517; 0.2646 0.4922 0.2494; 0.2353 0.2603 0.0029; 0.2361 0.2577 0.5010", "Nb": "0.7662 0.4901 0.7527; 0.5136 0.2550 0.2501", "O": "0.8598 0.8455 0.8660; 0.8821 0.8567 0.6229; 0.8657 0.8577 0.3759; 0.8727 0.8451 0.1310; 0.9297 0.5809 0.8128; 0.8092 0.5870 0.5812; 0.9281 0.5915 0.3236; 0.8155 0.5872 0.0691; 0.8567 0.3598 0.8710; 0.8869 0.3574 0.6238; 0.8631 0.3589 0.3750; 0.8857 0.3579 0.1240; 0.9217 0.0982 0.7986; 0.8131 0.0875 0.5627; 0.9306 0.0936 0.3207; 0.8037 0.0981 0.0795; 0.6151 0.8852 0.8767; 0.6325 0.9084 0.6254; 0.6158 0.8922 0.3759; 0.6321 0.8964 0.1243; 0.6861 0.6417 0.8191; 0.5718 0.6855 0.5804; 0.6755 0.6491 0.3322; 0.5696 0.6596 0.0696; 0.6148 0.3951 0.8719; 0.6517 0.3843 0.6348; 0.6172 0.3754 0.3592; 0.6315 0.3925 0.1224; 0.6734 0.1517 0.8317; 0.5636 0.1647 0.5690; 0.6744 0.1539 0.3187; 0.5568 0.1637 0.0800; 0.3655 0.8568 0.8760; 0.3839 0.8594 0.6271; 0.3649 0.8626 0.3750; 0.3881 0.8566 0.1230; 0.4335 0.5916 0.8198; 0.3045 0.6004 0.5814; 0.4239 0.5989 0.2995; 0.3150 0.5842 0.0627; 0.3669 0.3571 0.8781; 0.3749 0.3459 0.6314; 0.3651 0.3466 0.3648; 0.3893 0.3522 0.1273; 0.4293 0.0905 0.8212; 0.3163 0.0879 0.5680; 0.4367 0.0992 0.3156; 0.3134 0.0871 0.0693; 0.1252 0.8780 0.8624; 0.1317 0.8934 0.6206; 0.1117 0.8940 0.3725; 0.1454 0.8785 0.1309; 0.1742 0.6462 0.8252; 0.0584 0.6620 0.5672; 0.1782 0.6562 0.3240; 0.0614 0.6598 0.0686; 0.1135 0.3867 0.8761; 0.1328 0.3953 0.6247; 0.1162 0.3938 0.3775; 0.1358 0.4046 0.1248; 0.1748 0.1494 0.8306; 0.0683 0.1599 0.5699; 0.1829 0.1553 0.3248; 0.0756 0.1786 0.0856"}}, "run_times": ["one phase's search with PET-MAD, and its r²SCAN+rVV10 relaxations in our DFT code, 6 runs (96 atoms): 194 to 355 s each on 8 vCPUs (AMD EPYC).", "r²SCAN+rVV10 relaxations and responses to fields and strains, for 3 phases, in our DFT code (96 atoms): 3,813 s on 16 vCPUs (AMD EPYC).", "the phases relaxed again in r²SCAN, in our DFT code, with steps from PET-MAD (96 atoms): 241 s on 8 vCPUs (AMD EPYC).", "r²SCAN relaxations and responses to fields and strains, for 3 phases, in our DFT code (96 atoms): 1,894 s on 16 vCPUs (AMD EPYC).", "the phases relaxed again in PBEsol, in our DFT code, with steps from PET-MAD (96 atoms): 199 s on 8 vCPUs (AMD EPYC).", "PBEsol relaxations and responses to fields and strains, for 3 phases, in our DFT code (96 atoms): 1,516 s on 16 vCPUs (AMD EPYC).", "the phases relaxed again in LDA, in our DFT code, with steps from PET-MAD (96 atoms): 201 s on 8 vCPUs (AMD EPYC).", "LDA relaxations and responses to fields and strains, for 3 phases, in our DFT code (96 atoms): 1,098 s on 16 vCPUs (AMD EPYC).", "HSE06 relaxations and responses to fields and strains, for 3 phases, in our DFT code (96 atoms): 404 s on one H200."]}